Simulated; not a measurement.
{"molecule": "ZrCl3(NEt2)", "what": "The cross section and rate for the ionisation of trichloro(diethylamido)zirconium by electrons, with its polarisability, in the gas", "formula": "C4H10Cl3NZr", "ligands": {"NEt2": "diethylamido"}, "about": "Each species is calculated as one molecule in vacuum, in its lowest form found. Molecules are chosen to fill series, and some have never been made.", "series": ["The ions of MCl3(NEt2), in the gas", "The ions of ZrCl3X, in the gas", "The ions of ZrClₙ(NEt2), in the gas", "The ions of ZrCl₄₋ₙ(NEt2)ₙ, in the gas"], "method": {"structure": "The lowest form found of the neutral, a singlet, from starts that the learned potential OrbMol-v2 proposed. It was relaxed in ωB97X-D3(BJ), in PySCF.", "cross_section": "The binary-encounter-Bethe (BEB) model of Kim and Rudd (Phys. Rev. A 50, 3954), a formula with no fitted constant, on the binding and kinetic energies of Hartree–Fock orbitals from PySCF 2.15.1. Those are in def2-TZVP. The level with the largest share (98%) of the orbital that ωB97X-D3(BJ)'s ion lacks is moved to ωB97M-V's vertical ionisation energy, as is any that lies above that, and the others keep Hartree–Fock's energies, which are often too deep. The rates depend strongly on those levels, so they're rougher than the peak. It's the total over all the ions that a collision gives, but leaves out excitation followed by autoionisation. Orbitals of like energies are listed together. Atoms beyond Ne have that basis uncontracted, and SBKJC core potentials, after Huo and Kim (Chem. Phys. Lett. 319, 576). Ionisation from those cores is left out.", "on_G₀W₀'s_levels": "The same sum, on ωB97X-D3(BJ)'s orbitals in that basis, with their binding energies from PySCF's G₀W₀ (density-fitted, by analytic continuation), and with no level moved. Each estimates a band of the photoelectron spectrum, without spin–orbit coupling, though beyond about 20 eV a real band often breaks up into satellites. Levels that DFT puts deeper than 40 eV only keep DFT's energies, and are marked so. A level's make-up is Löwdin's, in the free atoms' orbitals.", "dipole_and_polarisability": "ωB97M-V without its VV10 term, in PySCF, with all electrons in x2c-TZVPPall and diffuse functions. The polarisability is the electronic part alone, from the dipole in small static fields."}, "checks_against_measurements": ["On 1 measured peak cross section of a transition metal's compound, BEB on Hartree–Fock's levels is off by 0.30 Å² (2.0%), but that is too few to judge. BEB on G₀W₀'s levels is off by 9.7%.", "The rates, and the cross sections away from the peak, aren't checked.", "On 23 measured first photoelectron bands of transition metals' compounds (mostly closed shells), G₀W₀ is off by a mean of 0.25 eV (2.6%) and at most 0.7 eV, which passes the limit of 5% that was set beforehand. Their deeper levels aren't checked.", "On 16 measured polarisabilities (of hydrides, halides, three metallocenes and OsO4), ωB97M-V is off by a mean of 0.31 Å³ (3.6%), which passes the limit of 6% that was set beforehand, as do its trends. It had no case like this one, so this counts as unchecked."], "vertical_ionisation_energy_eV": {"ωB97M-V": 9.05, "PBE0-D3(BJ)": 8.86, "r²SCAN-D4": 8.72, "B2GP-PLYP-D3(BJ)": 9.09}, "Hartree–Fock_orbitals_[binding_eV,kinetic_eV,electrons]": [[10.4, 40.8, 2, "moved to the ionisation energy"], [12.3, 23.3, 2], [12.4, 31.7, 2], [12.7, 24.8, 4], [13.2, 24.0, 6], [13.8, 26.0, 4], [13.9, 29.5, 2], [14.2, 26.9, 2], [14.3, 32.6, 2], [14.5, 28.8, 2], [15.0, 28.3, 2], [16.2, 31.0, 6], [18.4, 27.4, 4], [21.6, 37.7, 2], [24.2, 35.0, 2], [26.7, 39.6, 2], [28.6, 36.6, 2], [29.0, 16.0, 6], [32.9, 46.2, 2], [43.3, 40.3, 6], [70.6, 27.7, 2], [306.4, 435.9, 8], [423.6, 601.9, 2]], "BEB_cross_section_Å²": {"10 eV": 0.136, "12 eV": 0.431, "15 eV": 2.43, "20 eV": 8.14, "30 eV": 16.2, "50 eV": 23.1, "70 eV": 24.7, "100 eV": 24.1, "200 eV": 19.1, "500 eV": 11.2, "1000 eV": 6.76}, "its_peak": {"eV": 76, "Å²": 24.7}, "BEB_rate_coefficient_for_Maxwellian_electrons_m³_per_s": {"kT = 2 eV": {"value": 4e-16, "with_the_methods'_highest_and_lowest_ionisation_energies": [4e-16, 4.5e-16]}, "kT = 3 eV": {"value": 3.8e-15, "with_the_methods'_highest_and_lowest_ionisation_energies": [3.7e-15, 4e-15]}, "kT = 5 eV": {"value": 2.8e-14, "with_the_methods'_highest_and_lowest_ionisation_energies": [2.8e-14, 2.9e-14]}, "kT = 10 eV": {"value": 1.6e-13, "with_the_methods'_highest_and_lowest_ionisation_energies": [1.6e-13, 1.6e-13]}}, "on_G₀W₀'s_levels": {"G₀W₀_levels_[binding_eV,kinetic_eV,electrons,make-up]": [[9.4, 41.8, 2, "57% N 2p"], [11.4, 23.9, 2, "98% Cl 3p"], [11.4, 33.2, 2, "53% Cl 3p"], [11.7, 25.2, 4, "86% Cl 3p"], [12.2, 24.3, 6, "76% Cl 3p"], [12.7, 25.9, 4, "78% Cl 3p"], [13.1, 29.1, 4, "42% Cl 3p, 24% C 2p"], [13.4, 32.8, 2, "56% C 2p, 28% H 1s"], [13.7, 29.5, 2, "50% C 2p, 39% H 1s"], [14.1, 28.8, 2, "57% C 2p, 33% H 1s"], [15.0, 31.7, 6, "60% C 2p, 21% H 1s"], [16.9, 27.9, 4, "55% C 2p, 21% H 1s"], [19.4, 38.3, 2, "33% H 1s, 29% C 2p"], [21.6, 36.0, 2, "36% C 2s, 31% H 1s"], [23.4, 40.6, 2, "41% C 2s, 26% H 1s"], [24.2, 16.1, 6, "89% Cl 3s"], [24.9, 37.4, 2, "57% C 2s, 24% H 1s"], [28.0, 46.7, 2, "37% N 2s, 31% C 2s"], [38.0, 40.2, 6, "96% Zr 4p"], [62.0, 27.8, 2, "97% Zr 4s", "DFT's"], [280.5, 435.5, 8, "99% C 1s", "DFT's"], [392.6, 601.4, 2, "100% N 1s", "DFT's"]], "BEB_cross_section_Å²": {"10 eV": 0.0745, "12 eV": 0.515, "15 eV": 3.81, "20 eV": 10.5, "30 eV": 19.6, "50 eV": 26.9, "70 eV": 28.3, "100 eV": 27.3, "200 eV": 21.4, "500 eV": 12.4, "1000 eV": 7.46}, "its_peak": {"eV": 72, "Å²": 28.3}, "BEB_rate_coefficient_for_Maxwellian_electrons_m³_per_s": {"kT = 2 eV": 5.5e-16, "kT = 3 eV": 5.1e-15, "kT = 5 eV": 3.6e-14, "kT = 10 eV": 2e-13}, "agreement": "Its first level, at 9.41 eV, is 4% above ωB97M-V's vertical ionisation energy. Its peak is 14% above that on Hartree–Fock's levels, and its rate at kT = 3 eV is 35% above theirs."}, "in_ωB97M-V": {"dipole_moment_D": 4.11, "mean_polarisability_Å³": 21.1}, "atoms_in_ωB97X-D3(BJ)_Å": "Zr 0.000 0.000 0.000; Cl -2.080 -0.153 -1.093; Cl 1.697 0.562 -1.533; Cl -0.082 1.475 1.814; C -0.348 -3.372 2.482; C 0.661 -2.302 2.075; N 0.431 -1.766 0.739; C 0.516 -2.686 -0.398; C 1.899 -3.298 -0.598; H -1.377 -2.988 2.400; H -0.267 -4.273 1.855; H -0.176 -3.679 3.525; H 1.688 -2.703 2.143; H 0.612 -1.457 2.780; H 0.246 -2.124 -1.320; H -0.261 -3.466 -0.318; H 2.176 -3.945 0.248; H 2.658 -2.507 -0.696; H 1.917 -3.914 -1.510", "run_times": ["ωB97X-D3(BJ) relaxations of a neutral species, with its vibrations, and its single points in four functionals and with spin–orbit coupling, and its ions at that structure, its Hartree–Fock orbitals and its dipole in small fields, in PySCF (19 atoms): 1,375 s on 16 vCPUs (AMD EPYC).", "ωB97X-D3(BJ) single points of a neutral and its cation, with the neutral's Hartree–Fock orbitals and G0W0 levels, in PySCF (19 atoms): 275 s on 16 vCPUs (Intel Xeon)."]}